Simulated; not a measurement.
{"title": "Ga dissolved in hexagonal VN", "series": ["Ga in conducting nitrides, between the sites", "Ga in conducting nitrides, on a metal's site", "Ga in conducting nitrides, on a non-metal's site", "Guests in hexagonal VN, between the sites", "Guests in hexagonal VN, on the N site", "Guests in hexagonal VN, on the V site"], "method": "Plane-wave PAW DFT in our DFT code, in a neutral periodic cell of the ideal crystal, of fixed size, at 0 K, with no zero-point energy or spin–orbit coupling. The learned potential PET-OMat-S 1.0 proposed starting structures, and gives none of the values. r²SCAN relaxed them with quicker settings: a 2×2×2 k-mesh, a smearing of 0.2 eV, coarser grids, larger cores for a host's late metals, and plane waves that fade out around 390 eV. r²SCAN's energies are single points at those structures, on a 6×6×6 mesh (interpolated from a coarser one) with that cutoff at 510 eV and a search for lower electronic and magnetic states, and are extrapolated from a smearing of 0.1 eV to none. PBEsol, RPBE and optB86b-vdW gave single points on the coarse mesh, with spin only where r²SCAN has moments and with those structures stretched to each one's own lattice, and take r²SCAN's correction for the mesh.", "definitions": "A solution energy is that of putting one guest atom in the crystal, and is positive where that costs energy. The guest comes from orthorhombic (α) Ga. A removed host atom goes to a reservoir at either of two limits. Each is where the host meets that pure element (body-centred cubic V; N₂ gas) or, if that comes first, where the other element's vacancies cost nothing. Each method has its own limits, which are named as in r²SCAN. These are outer bounds, which ignore antisites, the host's other compounds and any that the guest would form. A relaxation volume is by how much the defect would swell the crystal at a fixed shape (which the bulk modulus also assumes), from the cell's pressure. The strain energy is roughly what that swelling would take off the solution energy, and hasn't been taken off. A route's highest saddle includes the making of any vacancy, and so is its activation energy in equilibrium, along its easiest direction. Routes and sites that aren't listed aren't compared, and may be lower.", "known_errors": "These solution energies haven't been checked against measurements. Interstitials' barriers in compounds haven't been checked against measurements. In compounds, activation energies were on average 51% off the measured ones, and 9 of 10 were too high. That misses our mark for the values. In tests, a final mesh 1.6 times as dense moved 9 solution energies by 0.03 eV on average (0.9% of their size, and 0.06 eV at most). Cells of twice the size moved 15 solution energies by 0.05 eV on average (1.4% of their size, and 0.19 eV at most). VASP in our DFT code's place moved 9 solution energies by 0.01 eV on average (0.3% of their size, and 0.03 eV at most).", "doubts": ["Some of these results are doubtful; see the notes after them."], "host": {"name": "hexagonal VN", "structure": "WC type", "space_group": "P-6m2 (187)", "r²SCAN lattice constants, Å": [2.728, 2.728, 2.633], "r²SCAN bulk modulus, GPa": 359, "supercell": "128 sites, at least 10.53 Å from their images", "formation energy, eV per atom": {"r²SCAN": -1.35, "PBEsol": -1.38, "RPBE": -0.97, "optB86b-vdW": -1.37}, "r²SCAN mean Bader charges, e": {"V": 1.49, "N": -1.49}, "r²SCAN chemical potentials, in eV from the pure elements'": {"V-rich": {"V": 0.0, "N": -2.71}, "N-rich": {"V": -2.71, "N": 0.0}}}, "sites": {"on the V site": {"solution energy, eV": {"against pure V": {"r²SCAN": 4.87, "PBEsol": 4.74, "RPBE": 4.57, "optB86b-vdW": 4.77}, "V-rich": {"r²SCAN": 4.87, "PBEsol": 4.74, "RPBE": 4.57, "optB86b-vdW": 4.77}, "N-rich": {"r²SCAN": 2.16, "PBEsol": 1.99, "RPBE": 2.62, "optB86b-vdW": 2.03}}, "agreement": "r²SCAN, PBEsol, RPBE and optB86b-vdW put its value against pure V from 4.57 to 4.87 eV, a spread of 6% of r²SCAN's value.", "in r²SCAN": {"guest's nearest atoms' distances, Å": {"N": [2.12, 2.12, 2.12, 2.12, 2.12, 2.12], "V": [2.64, 2.64, 2.74, 2.74, 2.75, 2.75, 2.75, 2.75]}, "guest's Bader charge, e": 1.45, "guest's Bader volume, Å³": 8.0, "guest's moment, μB": 0.04, "relaxation volume, Å³": 2.8, "those distances in the perfect crystal, Å": {"N": [2.05, 2.05, 2.05, 2.05, 2.05, 2.05], "V": [2.63, 2.63]}, "guest's distance from the site, Å": 0.0, "largest move of a host atom, Å": 0.07, "strain energy of the fixed cell, eV": 0.01, "atoms around the guest (x y z from it, Å)": "N -1.40 -0.80 1.37; N 1.40 -0.81 1.37; N 1.40 -0.81 -1.37; N -1.40 -0.81 -1.37; N 0.00 1.61 -1.37; N 0.00 1.61 1.37; V 0.00 0.00 2.64; V 0.00 0.00 -2.64; V -1.37 -2.38 0.00; V -2.74 0.00 0.00; V 1.37 -2.38 0.00; V 1.37 2.38 0.00; V 2.75 0.00 0.00; V -1.37 2.38 0.00; N 0.00 -3.15 1.31; N 0.00 -3.15 -1.31; N 2.72 1.57 1.31; N 2.72 1.57 -1.31; N -2.72 1.57 1.31; N -2.73 1.57 -1.31"}}, "on the N site": {"solution energy, eV": {"against pure N": {"r²SCAN": 9.09, "PBEsol": 8.91, "RPBE": 8.01, "optB86b-vdW": 8.79}, "V-rich": {"r²SCAN": 6.38, "PBEsol": 6.15, "RPBE": 6.06, "optB86b-vdW": 6.05}, "N-rich": {"r²SCAN": 9.09, "PBEsol": 8.91, "RPBE": 8.01, "optB86b-vdW": 8.79}}, "agreement": "r²SCAN, PBEsol, RPBE and optB86b-vdW put its value against pure N from 8.01 to 9.09 eV, a spread of 12% of r²SCAN's value.", "in r²SCAN": {"guest's nearest atoms' distances, Å": {"V": [2.22, 2.22, 2.22, 2.22, 2.22, 2.22], "N": [2.66, 2.66, 2.75, 2.75, 2.75, 2.75, 2.75, 2.75]}, "guest's Bader charge, e": -0.41, "guest's Bader volume, Å³": 11.8, "guest's moment, μB": 0.0, "relaxation volume, Å³": 12.8, "those distances in the perfect crystal, Å": {"V": [2.05, 2.05, 2.05, 2.05, 2.05, 2.05], "N": [2.63, 2.63]}, "guest's distance from the site, Å": 0.0, "largest move of a host atom, Å": 0.17, "strain energy of the fixed cell, eV": 0.17, "atoms around the guest (x y z from it, Å)": "V 0.00 -1.72 1.40; V 0.00 -1.72 -1.40; V 1.49 0.86 1.40; V 1.49 0.86 -1.40; V -1.49 0.86 1.40; V -1.49 0.86 -1.40; N 0.00 0.00 2.66; N 0.00 0.00 -2.66; N 1.36 -2.39 0.00; N -1.36 -2.39 0.00; N 2.75 0.02 0.00; N 1.39 2.37 0.00; N -2.75 0.02 0.00; N -1.39 2.37 0.00; V 2.73 -1.58 1.32; V 2.73 -1.58 -1.32; V -2.73 -1.58 1.32; V -2.73 -1.58 -1.32; V 0.00 3.15 1.32; V 0.00 3.15 -1.32"}}, "added, as an interstitial": {"solution energy, eV": {"r²SCAN": 10.75, "PBEsol": 10.74, "RPBE": 10.44, "optB86b-vdW": 10.63}, "agreement": "r²SCAN, PBEsol, RPBE and optB86b-vdW put it from 10.44 to 10.75 eV, a spread of 3% of r²SCAN's value.", "in r²SCAN": {"form": "The guest lies off the sites, 1.57 Å from the nearest.", "guest's nearest atoms' distances, Å": {"N": [1.79, 1.79, 1.79], "V": [2.23, 2.23, 2.23, 2.23, 2.23, 2.23]}, "guest's Bader charge, e": 0.57, "guest's Bader volume, Å³": 8.2, "guest's moment, μB": 0.0, "relaxation volume, Å³": 18.0, "atoms around the guest (x y z from it, Å)": "N -1.55 0.89 0.00; N 1.55 0.90 0.00; N 0.00 -1.79 0.00; V -1.50 -0.87 -1.41; V -1.50 -0.87 1.41; V 0.00 1.73 1.41; V 0.00 1.73 -1.41; V 1.50 -0.86 -1.41; V 1.50 -0.86 1.41; N -1.38 0.80 -2.65; N -1.38 0.80 2.65; N 0.00 -1.60 -2.65; N 1.39 0.80 -2.65; N 1.39 0.80 2.65; N 0.00 -1.60 2.65; N 0.00 3.19 0.00; N -2.76 -1.59 0.00; N 2.76 -1.59 0.00; V -2.77 1.60 -1.34; V -2.77 1.60 1.34; V 0.00 -3.20 -1.34; V 2.77 1.60 -1.34", "strain energy of the fixed cell, eV": 0.33}}}, "compared": {"V-rich": {"lowest of these sites": {"r²SCAN": "V site", "PBEsol": "V site", "RPBE": "V site", "optB86b-vdW": "V site"}, "each route's highest saddle over the guest on its lowest site, eV": {"as an interstitial": {"r²SCAN": 7.7, "PBEsol": 7.88, "RPBE": 7.48, "optB86b-vdW": 7.6}, "by V vacancies": {"r²SCAN": 6.57, "PBEsol": 7.01, "RPBE": 5.99, "optB86b-vdW": 6.79}, "by N vacancies": {"r²SCAN": 5.5, "PBEsol": 5.27, "RPBE": 5.07, "optB86b-vdW": 5.13}}, "lowest of these routes": {"r²SCAN": "by N vacancies", "PBEsol": "by N vacancies", "RPBE": "by N vacancies", "optB86b-vdW": "by N vacancies"}}, "N-rich": {"lowest of these sites": {"r²SCAN": "V site", "PBEsol": "V site", "RPBE": "V site", "optB86b-vdW": "V site"}, "each route's highest saddle over the guest on its lowest site, eV": {"as an interstitial": {"r²SCAN": 10.41, "PBEsol": 10.64, "RPBE": 9.43, "optB86b-vdW": 10.34}, "by V vacancies": {"r²SCAN": 3.86, "PBEsol": 4.25, "RPBE": 4.04, "optB86b-vdW": 4.06}, "by N vacancies": {"r²SCAN": 13.62, "PBEsol": 13.55, "RPBE": 10.91, "optB86b-vdW": 13.34}}, "lowest of these routes": {"r²SCAN": "by V vacancies", "PBEsol": "by V vacancies", "RPBE": "by V vacancies", "optB86b-vdW": "by V vacancies"}}}, "notes_on_the_results": {"doubts": ["The route by V vacancies has doubts, which its own record lists.", "The route by N vacancies has doubts, which its own record lists."]}, "run_times": ["r²SCAN relaxation of the perfect supercell, in our DFT code (128 atoms): 50 s on 16 vCPUs (AMD EPYC).", "r²SCAN single points at the full cutoff, on the fine mesh with a search for lower electronic states, and on the coarse mesh, in our DFT code (128 atoms): 379 s on 32 vCPUs (AMD EPYC).", "single points in PBEsol, RPBE, optB86b-vdW, in our DFT code (128 atoms): 97 s on 8 vCPUs (AMD EPYC).", "relaxations of a reference crystal or molecule in each functional, in our DFT code, 8 runs (1 to 8 atoms): 8 to 79 s each on 8 vCPUs (AMD EPYC).", "a search for single sites' forms with the learned potential PET-OMat-S 1.0, which only proposes structures, 2 runs (128 atoms): 71 to 79 s each on 4 vCPUs (AMD EPYC).", "r²SCAN relaxations of one site, in our DFT code, 2 runs (128 atoms): 97 to 112 s each on 8 vCPUs (AMD EPYC 9755).", "r²SCAN single points at the full cutoff, on the fine mesh with a search for lower electronic states, and on the coarse mesh, in our DFT code, 5 runs (128 to 129 atoms): 36 to 86 s each on one H100.", "single points in PBEsol, RPBE, optB86b-vdW, in our DFT code, 3 runs (128 to 129 atoms): 11 to 38 s each on one H100.", "a search for forms and paths with the learned potential PET-OMat-S 1.0, which only proposes structures (129 atoms): 1,253 s on 8 vCPUs (AMD EPYC).", "a stretch of the search for the lowest path, which is many r²SCAN relaxations and elastic bands, in our DFT code (129 atoms): 225 s on one H100."]}